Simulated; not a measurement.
{"formula": "Sr2ZnIn2", "space_group": "C2/m", "property": "orbital make-up of the electronic states", "method": {"name": "r²SCAN, with Löwdin's projections of the states", "program": "our DFT code", "known_error": "In our tests on 61 crystals, our DFT code and VASP agreed within 0.05 eV on a centre and 1 point on a share nine times in ten, but another choice of orbitals often changes a share by 10 to 60% of itself, and typically moves a centre by 0.1 eV, or by 0.3 for an early metal's d and 0.7 for a metal's p."}, "notes": ["Our DFT code projects the states on free atoms' orbitals, made orthogonal by Löwdin's method, and our own script averages over energy, so counts and shares are approximate.", "A shell's centre is the mean energy of the middle 80% of its filled states, over all its element's atoms, and its marks are the means around their 10% and 90% points. Its count includes its share of the bonds, so a formally empty shell has one too.", "In our tests against measurement (in arXiv:1505.05245 and arXiv:2007.11150), r²SCAN put the d states of Zn and Cd 1.6 to 3.2 eV too high.", "Energies are from the Fermi level, and states are counted down to −17 eV. A shell may have gaps between its marks, so its centre is a mean and needn't be a level. Weight in a distant band can pull a mark far out, and the centre too.", "Densities of states are of both spins, and are converged to about 5%, except beside narrow peaks and in dips. Those at the Fermi level are averaged over about 0.1 eV, so beside a steep edge they take in its tail.", "The rest of the states lies in shells that aren't named, such as most elements' outer s, or in no orbital, as between the atoms. Most metals' empty p shells aren't projected on, so their neighbours' counts and shares take in part of that weight.", "The empty d shell of Sr is projected on for the shares, and not for the counts.", "The d shell of Sr is wide enough to take in part of the neighbours' states, so its weight at the Fermi level can be too high.", "These states are calculated without spin–orbit coupling, which would split In 5p."], "values": {"filled_shells": {"Zn 3d": {"electrons_per_atom": 10.0, "centre_eV": -7.18, "lower_mark_eV": -7.3, "upper_mark_eV": -7.1}, "In 5s": {"electrons_per_atom": 1.6, "centre_eV": -5.23, "lower_mark_eV": -7.2, "upper_mark_eV": -2.2}, "In 5p": {"electrons_per_atom": 3.0, "centre_eV": -1.44, "lower_mark_eV": -4.5, "upper_mark_eV": -0.2}}, "states_at_the_fermi_level_per_eV_per_atom": 0.69, "mean_states_per_eV_per_atom_in_ranges_from_the_fermi_level": {"−1.5 to 0 eV": 0.64, "−0.3 to 0 eV": 0.73, "0 to 0.3 eV": 0.57, "0 to 1.5 eV": 0.49}, "shares_at_the_fermi_level_percent": {"In 5p": 54, "Sr 4d": 36, "In 5s": 2, "the rest": 8}, "states_at_the_fermi_level_per_eV_per_atom_of_its_element": {"Sr 4d": 0.62, "Zn 3d": 0.01, "In 5s": 0.031, "In 5p": 0.94}}, "structure": {"cell": {"a": 11.9, "b": 4.804, "c": 12.035, "beta": 118.06}, "sites": [["Sr", "4i", 0.0164, 0, 0.339], ["Sr", "4i", 0.1921, 0, 0.1094], ["Zn", "4i", 0.2767, 0, 0.6542], ["In", "4i", 0.3492, 0, 0.4371], ["In", "4i", 0.488, 0, 0.121]], "relaxed_in": "r²SCAN", "starting_structure": "a calculated one from the Alexandria database"}, "ground_state": {"method": "r²SCAN", "program": "our DFT code", "energy_above_hull_meV_per_atom": 26, "magnetic_order": "none"}, "notes_on_the_results": {"notes": ["Within 1.5 eV of the Fermi level the density of states, per eV and atom and averaged over about 0.1 eV, is highest (0.79) at −0.50 eV. It stays above half of that from −1.33 to +0.38 eV. Within 1.5 eV of the Fermi level it is lowest (0.24) at +0.75 eV."]}, "run_times": {"this_property": ["Our DFT code, r²SCAN single point with density of states, 2 runs (10 atoms, 8×8×8 k-mesh, 15×15×15 k-mesh for the density of states): 1.9 to 2.1 min each on 16 vCPUs (AMD EPYC).", "Of these, the runs added for the analysis of the shells (methods run: r²SCAN) used 31 vCPU-minutes.", "Of these, the runs added for the analysis of the Fermi level (methods run: r²SCAN) used 33 vCPU-minutes.", "A calculation may also rest on runs that weren't added for it."]}}